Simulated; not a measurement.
{"fragment": "Al(CH3CH(CH2)CH3)2(Me-amd)", "formula": "AlC12H27N2", "abbreviations": {"CH3CH(CH2)CH3": "isobutyl, C4H9", "Me-amd": "N,N'-dimethylacetamidinate, C4H9N2"}, "face": "RhAl(110)", "about": "Part of a network of reactions for the thermal atomic layer deposition of RhAl on itself. The slab was cut from the crystal at rev-vdW-DF2's lattice (a = 2.990 Å), and is 6.4 Å thick, with its lowest 50% of atoms held and Al and Rh outermost. In rev-vdW-DF2 it had the lowest surface energy of 8 endings of 5 low-index faces that aren't polar, each in its smallest cell, at chemical potentials midway between those of the film's equilibria with its two neighbouring solids. In rev-vdW-DF2's tests of this slab with Cl, CO and an adatom, a finer k-mesh than the energies' moved an energy of adsorption by up to 0.04 eV (2.3%), a wider cell (where the site was the same) by 0.009 eV (0.5%), and more held layers by 0.06 eV (3.7%), where the percentages are of those energies' mean size.", "method": "Plane-wave PAW DFT. rev-vdW-DF2 made the structures and vibrations, from starts that learned potentials proposed, and r²SCAN+rVV10, optB88-vdW and RPBE are single points on those structures. optB88-vdW is close kin to rev-vdW-DF2, so their agreement shows little, and RPBE has no dispersion, so it binds large fragments too weakly. A star marks what is adsorbed. Each fragment is alone in its cell on a clean face, where a film that grows is crowded and rough. Energies are electronic, with no zero-point energy unless they say so. The slab is Al56Rh56, with its lowest 56 atoms held, in a cell of 1.77 nm² by 27.5 Å, with a dipole correction. Its k-mesh is 2×2 shifted for structures and 2×2 shifted for energies, which are extrapolated from a Gaussian smearing of 0.2 eV. Each energy had a search for lower electronic states. rev-vdW-DF2's also tested for a magnet, and the other methods have spin only where it found one. Free molecules and solids were relaxed in rev-vdW-DF2 too, in cells and meshes of their own, and each method has one cutoff for them and the slab. Atoms count as bonded within 1.22 times the sum of their covalent radii plus 0.1 Å, and hollows of different stacking aren't told apart. Wavenumbers are with the slab held still, so by the reduced mass the stretch of a bond to one of its atoms is too low, by up to about half where that atom is much the lighter.", "search": "The learned potential PET-MAD relaxed 112 starts, which were made by docking it at random sites. It then tried 96 changes to the lowest. Another learned potential relaxed 144 more starts. DFT relaxed 4 of the proposed structures.", "known_errors": ["Against 9 binding energies of H, O and small molecules on Ru, Rh and Ir, derived from measurements, the mean absolute error was 0.33 eV (29% of the mean size) in rev-vdW-DF2, 0.49 (43%) in r²SCAN+rVV10, 0.33 (29%) in optB88-vdW and 0.29 (25%) in RPBE. In rev-vdW-DF2, all of them were too strong. RPBE's error is mostly that of NH₃ and two alkanes, which it binds too weakly or not at all. In rev-vdW-DF2, 7 differences between them of over 0.2 eV (0.61 on average) were 25% off, and 100% had the right sign. So rev-vdW-DF2 missed our pass mark (0.2 eV and 25%, with differences under 50% off and 85% right in sign). Trends between faces are barely tested. No measured case had a halogen, a precursor or a large ligand, or was on Mo or a compound.", "In all 26 whole reactions that were checked against tabulated enthalpies (of metal halides, carbonyls and RuO₄), all four methods put the way from the gaseous precursor to the film too far uphill, by a mean 1.6 to 1.9 eV a molecule (47% to 57% of the mean size). Their spread doesn't show this error, and how it's shared among the steps is unknown.", "A random 75 early fragments were searched again, about three times as hard and from another seed. In rev-vdW-DF2 that found a state over 0.1 eV lower (3% of a mean formation energy) in 6 of them, by at most 0.8 eV. The larger ones among them had had about 50 to 65 starts on PET-MAD, where later ones have 112."], "first_starts_that_became_something_else_on_PET-MAD": {"Al(CH3CH(CH2)CH3)(Me-amd)* + CH3CH(CH2)CH3*": 2, "Al(CH3CH(CH3)CH2C(CH3)(NCH3)NCH3)(CH3CH(CH2)CH3)*": 1, "Al(CH3CH(CH2)CH3)2* + Me-amd*": 1}, "adsorption_energy_eV": {"reaction": "Al(CH3CH(CH2)CH3)2(Me-amd)(g) → Al(CH3CH(CH2)CH3)2(Me-amd)*", "rev-vdW-DF2": -2.02, "r²SCAN+rVV10": -2.35, "optB88-vdW": -2.09, "RPBE": 0.66, "range": "3.01 eV, 169% of their mean size (0.33 eV without RPBE)", "signs": "differ, but only by RPBE's"}, "formation_energy_eV": {"reaction": "Al(solid) + 12 CH4(g) + 2 NH3(g) → Al(CH3CH(CH2)CH3)2(Me-amd)* + 13.5 H2(g)", "rev-vdW-DF2": 6.42, "r²SCAN+rVV10": 7.3, "optB88-vdW": 6.0, "RPBE": 11.49, "range": "5.49 eV, 70% of their mean size (1.30 eV without RPBE)", "signs": "agree"}, "desorption": {"about": "Whole, by detailed balance with an ideal gas, assuming that every collision sticks with no barrier, on 15 sites a nm². It may react sooner. The adsorbate's atoms vibrate harmonically on a rigid slab, with imaginary modes and those under 50 cm⁻¹ raised to that, which understates the entropy of what is loosely bound.", "°C": [200, 300, 400], "rev-vdW-DF2_zero_point_change_on_adsorbing_eV": -0.01, "free_energy_of_adsorption_at_10_Pa_eV": {"rev-vdW-DF2": [-0.33, 0.03, 0.39], "r²SCAN+rVV10": [-0.65, -0.29, 0.06], "optB88-vdW": [-0.4, -0.04, 0.31]}, "log10_rate_constant_per_s": {"rev-vdW-DF2": [0.3, 4.0, 6.6], "r²SCAN+rVV10": [-3.2, 1.1, 4.1], "optB88-vdW": [-0.5, 3.3, 6.0], "range": [3.5, 2.9, 2.5]}, "unbound_at_this_structure_or_too_weakly_bound_for_a_rate_in": ["RPBE"]}, "in_rev-vdW-DF2": {"bonded": "Al to 1 Al and 2 Rh; H to 1 Rh; N to 1 Rh; N to 1 Al", "bonds_to_the_slab_Å": {"Al1–Rh(s)": [2.56, 3.11], "Al1–Al(s)": [2.87], "H19–Rh(s)": [2.01], "N32–Rh(s)": [2.31], "N38–Al(s)": [1.99]}, "own_bonds_Å": {"Al1–C2": 2.02, "C2–C5": 1.54, "C5–C7": 1.53, "C5–C11": 1.53, "Al1–C15": 2.06, "C15–C18": 1.53, "C18–H19": 1.15, "C18–C20": 1.52, "C18–C24": 1.53, "Al1–N32": 2.11, "C28–N32": 1.48, "N32–C33": 1.38, "C33–C34": 1.5, "C33–N38": 1.32, "N38–C39": 1.47}, "bader_charge_e": -0.11, "bader_charges_e": {"Al1": 2.13, "C2": -0.61, "C5": 0.09, "C7": 0.01, "C11": 0.03, "C15": -0.65, "C18": 0.07, "C20": 0.02, "C24": 0.02, "C28": 0.31, "N32": -1.22, "C33": 0.97, "C34": 0.01, "N38": -1.35, "C39": 0.31}, "work_function_eV": {"clean": 5.02, "with_it": 4.16}, "d_band_centre_of_the_bonded_atoms_when_clean_eV": -1.62, "largest_move_of_a_slab_atom_Å": 0.21, "wavenumbers_cm-1": "46 47 57 73 76 93 99 108 116 122 138 139 150 160 176 184 202 212 229 237 253 254 266 275 283 295 312 323 347 359 376 385 391 410 417 424 518 547 564 574 600 618 643 803 804 812 876 888 928 931 938 940 941 968 998 1000 1014 1039 1046 1078 1090 1100 1117 1122 1129 1133 1137 1146 1166 1182 1207 1246 1274 1297 1309 1330 1340 1352 1355 1357 1371 1373 1387 1396 1407 1409 1414 1420 1425 1427 1428 1430 1440 1442 1443 1445 1448 1453 1522 2355 2800 2836 2838 2865 2880 2896 2906 2913 2917 2921 2923 2938 2945 2948 2967 2977 2980 2982 2987 2987 2991 2992 2997 3000 3046 3075", "poses_and_their_eV_above_it_on_the_structures_mesh": [["Al to 1 Al and 2 Rh; H to 1 Rh; N to 1 Rh; N to 1 Al", 0.0], ["Al to 1 Al and 1 Rh; N to 1 Al; N to 1 Rh", 0.04], ["Al to 1 Al and 2 Rh; H to 1 Rh; N to 1 Al; N to 1 Rh", 0.08], ["Al to 1 Al and 1 Rh; N to 1 Al and 1 Rh; N to 1 Al", 0.19]], "structure_Å": "Al1 0.00 0.00 2.22; C2 -0.26 -1.31 3.74; H3 0.70 -1.30 4.29; H4 -0.97 -0.81 4.42; C5 -0.71 -2.77 3.56; H6 -0.18 -3.21 2.69; C7 -2.21 -2.86 3.28; H8 -2.48 -2.33 2.34; H9 -2.79 -2.40 4.09; H10 -2.54 -3.91 3.17; C11 -0.38 -3.64 4.78; H12 -0.66 -4.69 4.62; H13 -0.92 -3.27 5.67; H14 0.70 -3.61 5.01; C15 -0.76 1.80 2.88; H16 -0.42 1.73 3.94; H17 -0.26 2.70 2.48; C18 -2.26 2.09 2.89; H19 -2.59 2.21 1.80; C20 -3.11 0.95 3.46; H21 -2.87 0.79 4.52; H22 -2.94 0.00 2.92; H23 -4.19 1.19 3.38; C24 -2.59 3.42 3.56; H25 -2.34 3.38 4.64; H26 -2.02 4.24 3.11; H27 -3.67 3.66 3.48; C28 2.42 1.73 2.96; H29 2.25 1.67 4.05; H30 1.78 2.54 2.57; H31 3.46 2.01 2.76; N32 2.05 0.48 2.27; C33 2.70 -0.65 2.75; C34 3.58 -0.54 3.95; H35 3.01 -0.26 4.85; H36 4.11 -1.48 4.15; H37 4.34 0.25 3.79; N38 2.51 -1.79 2.12; C39 2.86 -3.05 2.80; H40 3.94 -3.25 2.76; H41 2.51 -3.06 3.84; H42 2.36 -3.87 2.25; Al(s) -0.44 1.66 -0.07; Rh(s) 2.01 0.78 -0.02; Rh(s) -0.42 -0.92 -0.13; Rh(s) -2.87 2.51 -0.17; Al(s) 2.01 -1.84 0.20"}, "run_times": ["a search for a fragment's poses with the learned potential PET-MAD (154 atoms): 1,745 s on 16 vCPUs (Intel Xeon).", "relaxations with a learned potential, and not DFT (154 atoms): 44 s on one shared H100.", "rev-vdW-DF2 relaxation of a slab, 5 runs (112 to 154 atoms): 67 to 729 s each on 16 vCPUs (AMD EPYC, Intel Xeon).", "rev-vdW-DF2 single point on a slab, with a search for lower electronic states, 4 runs (112 to 154 atoms): 45 to 490 s each on 16 vCPUs (AMD EPYC, Intel Xeon).", "r²SCAN+rVV10 single point on a slab, with a search for lower electronic states, 2 runs (112 to 154 atoms): 139 to 176 s each on 16 vCPUs (AMD EPYC).", "optB88-vdW single point on a slab, with a search for lower electronic states, 2 runs (112 to 154 atoms): 38 to 102 s each on 16 vCPUs (AMD EPYC, Intel Xeon).", "RPBE single point on a slab, with a search for lower electronic states, 2 runs (112 to 154 atoms): 48 to 64 s each on 16 vCPUs (AMD EPYC, Intel Xeon).", "rev-vdW-DF2 force constants of an adsorbate by finite differences in the DFT code, 7 runs (154 atoms): 1,107 to 3,010 s each on 16 vCPUs (AMD EPYC, Intel Xeon)."]}